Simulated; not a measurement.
{"formula": "Nb3Mo2Fe", "space_group": "Cmmm", "property": "plasma frequency and Fermi velocity", "method": {"name": "r²SCAN", "program": "The DFT code and BoltzTraP2 26.3.1", "known_error": "In our tests on 28 metals, its plasma frequencies missed the measured ones by 13% in the median and were mostly too high, most of all in the magnets Fe and FeSn, at 1.7 and 2.6 times the measured."}, "notes": ["BoltzTraP2 interpolated the bands from 3381 irreducible k-points. The sums over the Fermi surface are at 300 K, without spin–orbit coupling. The plasma frequency is Drude's, unscreened. All electrons are taken to have one mean free path λ, which isn't calculated. Correlations that make electrons heavier are left out.", "These are the figures of the magnetic order that is given, and can change much with that order.", "The remaining notes are on the crystal's structure and ground state.", "r²SCAN puts the magnetic metals Cr, Fe and Co too low in energy beside many of their compounds, so one that has been made can seem unstable, most of all where that element is among its competing phases.", "r²SCAN can give a metal moments that are too large, or that the real one lacks, and can choose the wrong order."], "values": {"plasma_frequency_eV": 5.2, "rms_fermi_velocity_1e5_m_per_s": 5.22, "resistivity_times_mean_free_path_1e-16_ohm_m2": 10.6, "lowest_plasma_frequency_eV": 4.81, "highest_plasma_frequency_eV": 5.65, "resistivity_times_mean_free_path_along_best_axis_1e-16_ohm_m2": 9.62, "resistivity_times_mean_free_path_along_worst_axis_1e-16_ohm_m2": 11.7, "spin_polarisation_of_current_percent": -50}, "structure": {"cell": {"a": 4.512, "b": 13.553, "c": 6.325}, "sites": [["Nb", "4k", 0, 0, 0.2509], ["Nb", "8n", 0, 0.3326, 0.2525], ["Mo", "2b", 0.5, 0, 0], ["Mo", "2c", 0.5, 0, 0.5], ["Mo", "4i", 0, 0.1674, 0], ["Fe", "4j", 0, 0.1671, 0.5]], "relaxed_in": "r²SCAN", "starting_structure": "a calculated one from the Alexandria database"}, "ground_state": {"method": "r²SCAN", "program": "dft", "energy_above_hull_meV_per_atom": 60, "magnetic_order": "ferromagnetic"}, "notes_on_the_results": {"notes": ["The plasma frequency is 5.65 eV along c, 5.11 along a and 4.81 along b, with a root mean square of 5.20.", "The resistivity times λ is 9.62 × 10⁻¹⁶ Ω m² along c, 10.7 along a and 11.7 along b, with a harmonic mean of 10.6.", "The mean plasma frequency is 2.61 eV for the majority spin and 4.50 eV for the minority spin, which add in squares. In these sums the two spins have 0.32 and 0.30 states per eV and atom, with root-mean-square velocities of 3.63 and 6.51 × 10⁵ m/s. With one relaxation time, the current's spin polarisation is 50%, in favour of the minority spin."]}, "run_times": {"this_property": ["r²SCAN single point with band energies, 17 runs (12 atoms, 600 k-points, spin-polarised): from 30 s (bands at 80 k-points) to 63 s (bands at 483 k-points) on 16 vCPUs, summing to 13 min.", "BoltzTraP2, band interpolation and Boltzmann transport, 4 runs (12 atoms): from 7 s (20 bands, 80 irreducible k-points) to 16 s (21 bands, 1,222 irreducible k-points) on 4 vCPUs (AMD EPYC), summing to 43 s.", "BoltzTraP2, band interpolation and Boltzmann transport (12 atoms, 21 bands, 3,381 irreducible k-points): 58 s on 32 vCPUs (AMD EPYC).", "Together these used 4.2 vCPU-hours."]}}